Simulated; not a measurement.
{"formula": "IrAs3", "space_group": "Im-3", "property": "relaxed structure and ground state", "method": {"name": "revPBE+D3", "program": "dft", "in_general": "The crystal is relaxed with density functional theory in a plane-wave PAW code, using revPBE+D3, with spin. That is revPBE, a GGA functional, with the D3(BJ) correction for dispersion forces. DFT starts from a learned potential's guess (PET-MAD or PET-OMat) where that lies near the starting structure, and from the starting structure too where the guess goes far. A few collinear magnetic orders are tried wherever a moment survives, and the relaxation keeps the starting symmetry unless such an order lowers it. All this is at 0 K, for perfectly ordered crystals, without zero-point energy, spin–orbit coupling or a Hubbard U."}, "values": {"volume_Å3_per_atom": 18.89, "density_g_per_cm3": 9.16, "formation_energy_eV_per_atom": -0.39, "band_gap_eV": 0.24, "least_direct_gap_eV": 0.24, "magnetic_order": "none"}, "structure": {"cell": {"a": 8.455}, "sites": [["Ir", "8c", 0.25, 0.25, 0.25], ["As", "24g", 0, 0.1453, 0.3485]], "relaxed_in": "revPBE+D3", "starting_structure": "a measured one from the Crystallography Open Database", "before_relaxation": {"space_group": "Im-3", "cell": {"a": 8.467}, "sites": [["Ir", "8c", 0.25, 0.25, 0.25], ["As", "24g", 0, 0.1454, 0.3477]]}}, "measured": ["Measured at an unlisted temperature: a = 8.467 Å (Acta Chemica Scandinavica A 28, 99, 1974; COD 9016517). The relaxed volume is 0.4% smaller. In the measured cell, the relaxed fractional coordinates put every atom within 0.01 Å of its measured place."], "notes_on_the_results": {"notes": ["Relaxed IrAs₃: space group Im-3, 16 atoms in the primitive cell, 18.89 Å³ per atom, 9.16 g/cm³", "Neighbours: Ir has 6 As at 2.44 Å [IrAs₆ octahedron, angles 84 to 96°]. As has 2 Ir at 2.44 Å and 2 As at 2.46 and 2.56 Å.", "Formation energy: −0.390 eV per atom, from fcc Ir (space group Fm-3m) and grey As (space group R-3m).", "Magnetism: no moments survive from a start with parallel spins.", "Band gap (revPBE+D3): 0.24 eV, direct, at Γ."]}, "run_times": {"this_calculation": ["revPBE+D3 single point, 5 runs (16 atoms): from 6 s (4×4×4 k-mesh, light settings) to 18 s (5×5×5 k-mesh) on 4 vCPUs, summing to 66 s.", "revPBE+D3 relaxation (16 atoms, 4×4×4 k-mesh, 5 steps): 24 s on 4 vCPUs (Intel Xeon).", "revPBE+D3 single point with band energies, 3 runs (16 atoms, 5×5×5 k-mesh): from 14 s (bands at 2 k-points) to 33 s (bands at 35 k-points) on 4 vCPUs (Intel Xeon), summing to 62 s.", "s-dftd3, D3 dispersion energies at several volumes (16 atoms): 1 s on 4 vCPUs (AMD EPYC).", "Together these used 10 vCPU-minutes."]}}